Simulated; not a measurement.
{"step": "Al(CH3CH(CH3)O)Cl2* → AlCl2* + CH3CH(CH3)O*", "face": "γ-TiAl(110)", "about": "Part of a network of reactions for the thermal atomic layer deposition of TiAl on itself. The slab was cut from the crystal at rev-vdW-DF2's lattice (a = 2.808, c = 4.064 Å), and is 8.4 Å thick, with its lowest 57% of atoms held and Al outermost. Its indices are those of the usual four-atom cell, whose a is √2 times that one. In rev-vdW-DF2 it had the lowest surface energy, by only 1 to 3%, of 8 endings of 5 low-index faces that aren't polar, each in its smallest cell, at chemical potentials midway between those of the film's equilibria with its two neighbouring solids. In rev-vdW-DF2's tests of this slab with Cl, CO and an adatom, a finer k-mesh than the energies' moved an energy of adsorption by up to 0.02 eV (1.3%), a wider cell (where the site was the same) by 0.02 eV (1.4%), and more held layers by 0.09 eV (6.0%), where the percentages are of those energies' mean size. The film is taken to be this form of the crystal, though it may grow in another, or be amorphous. The clean slab has no moment in rev-vdW-DF2, but r²SCAN+rVV10 has a magnetic state that is 5 meV an atom lower, which isn't used.", "method": "Plane-wave PAW DFT in our DFT code. rev-vdW-DF2 made the structures and vibrations, from starts that learned potentials proposed, and r²SCAN+rVV10, optB88-vdW and RPBE are single points on those structures. optB88-vdW is close kin to rev-vdW-DF2, so their agreement shows little, and RPBE has no dispersion, so it binds large fragments too weakly. A star marks what is adsorbed. Each fragment is alone in its cell on a clean face, where a film that grows is crowded and rough. Energies are electronic, with no zero-point energy unless they say so. The slab is Al48Ti36, with its lowest 48 atoms held, in a cell of 1.37 nm² by 27.5 Å, with a dipole correction. Its k-mesh is 2×2 shifted for structures and 3×3 for energies, which are extrapolated from a Gaussian smearing of 0.2 eV. Each energy had a search for lower electronic states. rev-vdW-DF2's also tested for a magnet, and the other methods have spin only where it found one. Wavenumbers are with the slab held still, so by the reduced mass the stretch of a bond to one of its atoms is too low, by up to about half where that atom is much the lighter. Reactants and products are each at their lowest found, and apart, from runs that aren't among those timed here. Free molecules and solids were relaxed in rev-vdW-DF2 too, in cells and meshes of their own, and each method has one cutoff for them and the slab. Atoms count as bonded within 1.22 times the sum of their covalent radii plus 0.1 Å, and hollows of different stacking aren't told apart.", "search": "The learned potential PET-MAD began 18 scans and 40 guesses with the bonds half made, and refined the lowest, which it also tried at 24 other places. Another learned potential climbed from 32 copies of the lowest tops. DFT tried 4 of the lowest paths, and a lower one may exist. Moves between sites and conformers are taken to be faster than the step. One calculator jumped between all these structures, which is the likely cause of any warning on its trajectory's energy.", "known_errors": ["Against 15 barriers of small molecules on Ru, Rh, Ir and NiAl, derived from measurements (three are those of functionals that match molecular beams, one of them RPBE), the mean absolute error was 0.41 eV (46% of the mean size) in rev-vdW-DF2, 0.50 (55%) in r²SCAN+rVV10, 0.35 (39%) in optB88-vdW and 0.16 (18%) in RPBE. On average rev-vdW-DF2 put the 7 from the gas 0.56 eV (77%) too low, the 5 splittings on the surface 0.29 eV (31%) too low and the 3 recombinations 0.28 eV (22%) too high. In rev-vdW-DF2, 29 differences between them of over 0.2 eV (0.87 on average) were 58% off, and 86% had the right sign. So rev-vdW-DF2 missed our pass mark (0.2 eV and 25%, with differences under 50% off and 85% right in sign). RPBE met it. Trends between faces are barely tested. No measured case had a halogen, a precursor or a large ligand, or was on Mo or a silicide.", "In all 26 whole reactions that were checked against tabulated enthalpies (of metal halides, carbonyls and RuO₄), all four methods put the way from the gaseous precursor to the film too far uphill, by a mean 1.6 to 1.9 eV a molecule (47% to 57% of the mean size). Their spread doesn't show this error, and how it's shared among the steps is unknown.", "A random 162 steps were searched again on PET-MAD alone, about three times as hard and from another seed. In rev-vdW-DF2 its top was over 0.1 eV lower (about 14% of a typical barrier) in 24, and that much higher in 11. Only 10 of the lower ones were converged saddles that lead to the products, and those were at most 0.5 eV lower.", "As a test of the program alone, VASP made r²SCAN+rVV10 single points on the same structures for 1099 steps of smaller fragments without spin. Its barriers differed from our DFT code's by a mean 0.004 eV (0.6% of their mean size), and by at most 0.03."], "outcome": "The top is a saddle that was converged on DFT's forces, with a negative curvature along its mode. DFT relaxations from its two sides gave the structures before and after it. Those could stop at 0.05 eV/Å, so either may be a shelf and no true minimum.", "top_above_the_reactants_eV": {"rev-vdW-DF2": 0.83, "r²SCAN+rVV10": 0.97, "optB88-vdW": 0.86, "RPBE": 0.89, "range": "0.14 eV, 16% of their mean size (0.14 eV without RPBE)"}, "top_above_the_free_molecule_eV": {"rev-vdW-DF2": -1.78, "r²SCAN+rVV10": -1.83, "optB88-vdW": -1.81, "RPBE": -0.59, "range": "1.24 eV, 83% of their mean size (0.05 eV without RPBE)", "signs": "agree"}, "reaction_energy_eV": {"rev-vdW-DF2": 0.42, "r²SCAN+rVV10": 0.48, "optB88-vdW": 0.47, "RPBE": 0.38, "range": "0.10 eV, 23% of their mean size (0.06 eV without RPBE)", "signs": "agree"}, "rates": {"about": "By transition-state theory, at kT/h over the highest in free energy of the top and the two sides, with no tunnelling, diffusion or count of equivalent paths. Where two fragments meet, a constant is per site, and is to be multiplied by both coverages. The adsorbate's atoms vibrate harmonically on a rigid slab, with imaginary modes and those under 50 cm⁻¹ raised to that, which understates the entropy of what is loosely bound.", "°C": [200, 300, 400], "forward": {"rev-vdW-DF2_zero_point_change_to_the_top_eV": -0.04, "rev-vdW-DF2_prefactor_over_the_top_at_300_°C_per_s": "8.5e+12", "log10_rate_constant_per_s": {"rev-vdW-DF2": [4.4, 6.0, 7.0], "r²SCAN+rVV10": [3.0, 4.8, 6.0], "optB88-vdW": [4.1, 5.7, 6.8], "RPBE": [3.8, 5.4, 6.6], "range": [1.4, 1.2, 1.0], "range_without_RPBE": [1.4, 1.2, 1.0]}}, "backward": {"rev-vdW-DF2_zero_point_change_to_the_top_eV": -0.01, "rev-vdW-DF2_prefactor_over_the_top_at_300_°C_per_s": "2.6e+12", "log10_rate_constant_per_s": {"rev-vdW-DF2": [8.1, 8.9, 9.4], "r²SCAN+rVV10": [7.4, 8.3, 8.9], "optB88-vdW": [8.3, 9.0, 9.6], "RPBE": [7.1, 8.1, 8.7], "range": [1.2, 0.9, 0.9], "range_without_RPBE": [0.9, 0.7, 0.7]}}, "from_the_gas": {"about": "Of an ideal gas that is trapped at every collision, and then either leaves or takes this step, on 15 sites a nm².", "collisions_per_site_and_s_at_10_Pa": [6400.0, 5900.0, 5400.0], "log10_chance_per_collision": {"rev-vdW-DF2": [0.0, 0.0, 0.0], "r²SCAN+rVV10": [0.0, 0.0, 0.0], "optB88-vdW": [0.0, 0.0, 0.0], "RPBE": [-0.1, -0.6, -1.2], "range": [0.1, 0.6, 1.2], "range_without_RPBE": [0.0, 0.0, 0.0]}}}, "in_rev-vdW-DF2": {"apart": {"Al(CH3CH(CH3)O)Cl2*": "Al to 4 Al and 1 Ti; O to 1 Al; Cl to 1 Al", "AlCl2*": "Al to 4 Al and 1 Ti; Cl to 1 Al (×2)", "CH3CH(CH3)O*": "O to 2 Al"}, "along_the_path": {"before": {"eV_against_the_top_on_the_structures_mesh": -0.81, "parting_Al1–O12_Å": 1.85, "bonded": "Al to 4 Al and 1 Ti; O to 1 Al; Cl to 1 Al"}, "top": {"eV_against_the_top_on_the_structures_mesh": 0.0, "parting_Al1–O12_Å": 2.59, "bonded": "Al to 4 Al and 1 Ti; O to 1 Al; Cl to 1 Al (×2)"}, "after": {"eV_against_the_top_on_the_structures_mesh": -0.45, "parting_Al1–O12_Å": 3.63, "bonded": "Al to 4 Al and 1 Ti; O to 2 Al; Cl to 1 Al (×2)"}}, "at_the_top": {"bonds_to_the_slab_Å": {"Al1–Ti(s)": [2.59], "Al1–Al(s)": [2.71, 2.77, 2.91, 3.04], "O12–Al(s)": [1.84], "Cl13–Al(s)": [2.67], "Cl14–Al(s)": [2.75]}, "own_bonds_Å": {"C2–C6": 1.52, "C6–C8": 1.52, "C6–O12": 1.46, "Al1–Cl13": 2.26, "Al1–Cl14": 2.22}, "bader_charge_e": -1.61, "bader_charges_e": {"Al1": 0.98, "C2": 0.02, "C6": 0.46, "C8": 0.01, "O12": -1.4, "Cl13": -0.85, "Cl14": -0.84}, "work_function_eV": {"clean": 4.29, "with_it": 4.29}, "d_band_centre_of_the_bonded_atoms_when_clean_eV": 1.13, "largest_move_of_a_slab_atom_Å": 0.21, "wavenumbers_cm-1": "208i 33 38 57 65 77 96 115 123 138 175 193 246 249 277 374 386 418 447 503 805 898 904 918 1082 1127 1151 1311 1326 1347 1363 1421 1427 1437 1444 2915 2925 2932 2993 3000 3006 3024", "structure_Å": "Al1 0.00 0.00 1.29; C2 1.58 3.51 3.43; H3 2.12 4.32 2.91; H4 0.50 3.63 3.25; H5 1.77 3.62 4.50; C6 2.05 2.15 2.94; H7 1.53 1.37 3.51; C8 3.55 1.95 3.09; H9 3.84 2.04 4.15; H10 3.85 0.95 2.74; H11 4.11 2.70 2.51; O12 1.63 1.99 1.55; Cl13 1.30 -1.28 2.62; Cl14 -1.46 0.93 2.69; Ti(s) -0.07 -0.32 -1.28; Al(s) 2.01 -1.72 0.08; Al(s) -2.14 -1.73 -0.01; Al(s) 2.16 1.06 0.05; Al(s) -2.23 1.08 0.05"}}, "notes": ["No barrier was sought between the gas and its adsorbed state."], "run_times": ["a search for a fragment's poses with the learned potential PET-MAD (98 atoms): 926 s on 16 vCPUs (Intel Xeon).", "a search for a step's saddles with the learned potential PET-MAD (98 atoms): 845 s on 16 vCPUs (Intel Xeon).", "rev-vdW-DF2 search for a saddle and its ends in our DFT code, with the learned potential PET-MAD choosing the steps, 2 runs (98 atoms): 784 to 1,676 s each on 16 vCPUs (AMD EPYC, Intel Xeon).", "rev-vdW-DF2 relaxation of a slab in our DFT code (84 atoms): 24 s on 16 vCPUs (AMD EPYC).", "rev-vdW-DF2 single point on a slab in our DFT code, with a search for lower electronic states, 3 runs (84 to 98 atoms): 22 to 337 s each on 16 vCPUs (AMD EPYC).", "r²SCAN+rVV10 single point on a slab in our DFT code, with a search for lower electronic states, 2 runs (84 to 98 atoms): 122 to 154 s each on 16 vCPUs (AMD EPYC).", "optB88-vdW single point on a slab in our DFT code, with a search for lower electronic states, 2 runs (84 to 98 atoms): 37 to 187 s each on 16 vCPUs (AMD EPYC, Intel Xeon).", "RPBE single point on a slab in our DFT code, with a search for lower electronic states, 2 runs (84 to 98 atoms): 27 to 65 s each on 16 vCPUs (AMD EPYC, Intel Xeon).", "searches for saddles and their ends with a learned potential, and not DFT (98 atoms): 25 s on one shared H100.", "rev-vdW-DF2 force constants of an adsorbate by finite differences in our DFT code, 3 runs (98 atoms): 453 to 576 s each on 16 vCPUs (AMD EPYC, Intel Xeon)."]}